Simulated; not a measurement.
{"formula": "Ag3BiS3", "space_group": "R3c", "property": "elastic stiffness", "method": {"name": "r²SCAN, from the stresses under strains of about 1% with the atoms relaxed, at 0 K", "program": "dft", "known_error": "In our tests of r²SCAN on semiconductors and insulators without moments, the bulk modulus was typically 6% from the measured one (167 crystals), and the shear modulus 4%, mostly too high (57)."}, "notes": ["The constants are the independent ones, in Voigt's notation, with x along a and y in the plane of a and b.", "The first three moduli are a polycrystal's, as Hill's means of Reuss's and Voigt's bounds, and they give the sound speeds and the Debye temperature. The hydrostatic bulk modulus is a single crystal's, in the limit of zero pressure. The minimum conductivity is Cahill's estimate of what vibrations alone would carry in the same solid fully disordered, at high temperature, and isn't the crystal's.", "An elastically stable crystal can still have unstable vibrations.", "The values leave out spin–orbit coupling.", "The remaining notes are on the crystal's structure and ground state.", "r²SCAN puts Cu's and Ag's filled d levels too high, so such a compound's gap is typically 0.6 to 1.1 eV too narrow, and can close.", "With spin–orbit coupling a gap in r²SCAN is usually too narrow, so it needn't be nearer the real one than the gap without."], "caution": "The crystal's structure or ground state is in some doubt; see the notes after the results.", "values": {"bulk_modulus_GPa": 32.2, "shear_modulus_GPa": 10.0, "young_modulus_GPa": 27.3, "poisson_ratio": 0.36, "elastically_stable": true, "elastic_constants_GPa": {"C11": 52.5, "C12": 30.1, "C13": 26.8, "C33": 32.1, "C44": 11.5, "C14": 0.4}, "density_g_per_cm3": 6.54, "hydrostatic_bulk_modulus_GPa": 30.6, "bulk_modulus_bounds_GPa": [30.6, 33.8], "shear_modulus_bounds_GPa": [9.7, 10.4], "universal_anisotropy_index": 0.49, "bulk_over_shear_modulus": 3.21, "young_moduli_along_x_y_z_GPa": [28.1, 28.1, 14.7], "linear_compressibilities_along_x_y_z_per_TPa": [4.36, 4.36, 23.9], "longitudinal_sound_speed_km_per_s": 2.64, "transverse_sound_speed_km_per_s": 1.24, "mean_sound_speed_km_per_s": 1.39, "debye_temperature_K": 146, "minimum_lattice_thermal_conductivity_W_per_m_K": 0.35}, "structure": {"cell": {"a": 11.272, "c": 8.706}, "sites": [["Ag", "18b", 0.0329, 0.4004, 0], ["Bi", "6a", 0, 0, 0.1533], ["S", "18b", 0.2253, 0.1202, 0.4959]], "relaxed_in": "r²SCAN", "starting_structure": "a calculated one, made by putting other elements into a structure from the Materials Project or the Crystallography Open Database and relaxing it with the learned potential PET-OMat"}, "ground_state": {"method": "r²SCAN", "program": "dft", "energy_above_hull_meV_per_atom": 16, "magnetic_order": "none"}, "notes_on_the_results": {"notes": ["The remaining notes are on the crystal's structure and ground state.", "The crystal's relaxation moved far from the starting structure.", "Another structure of this formula, one built by analogy with a form of Ag₃SbS₃, in space group P2_1/c, lies 11 meV per atom below the crystal."]}, "run_times": {"this_property": ["r²SCAN relaxation in a fixed cell for the elastic constants, 5 runs (14 atoms, 4×4×4 k-mesh): from 12 s (4 steps) to 26 s (6 steps) on 16 vCPUs (AMD EPYC), summing to 1.9 min."]}}